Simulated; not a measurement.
{"formula": "Zr4C2BiAs", "space_group": "P-6m2", "property": "Bader charges", "method": {"name": "r²SCAN, with Bader's analysis of the density", "program": "our DFT code", "known_error": "In our tests on over 100 crystals, our DFT code's and VASP's mean charges of an element differed by 0.01 e in the median, and by about 0.3 e at most, in perchlorates, where our DFT code's match a calculation with all the electrons."}, "notes": ["Sites are numbered by element in the order of the structure's list, and are given only where an element's atoms differ by 0.05 e or more.", "A Bader charge is not an oxidation state: in a salt it's usually smaller, and in an alloy it also counts how the atoms share the space.", "Our own script averages the atoms' charges, and gives any maximum of the density on a bond between two like atoms of a non-metal or metalloid to those atoms.", "Electrons between the atoms, as in an electride, count as an atom's unless the density has a maximum there.", "The values leave out spin–orbit coupling."], "values": {"mean_charges_e": {"Zr": 1.69, "C": -2.2, "Bi": -0.93, "As": -1.44}, "charges_of_unlike_sites_e": {"Zr1": 1.78, "Zr2": 1.61}, "mean_basin_volumes_Å3": {"Zr": 13.7, "C": 15.7, "Bi": 30.9, "As": 23.9}}, "structure": {"cell": {"a": 3.468, "c": 13.545}, "sites": [["Zr", "2g", 0, 0, 0.3607], ["Zr", "2h", "1/3", "2/3", 0.1793], ["C", "2i", "2/3", "1/3", 0.2673], ["Bi", "1a", 0, 0, 0], ["As", "1d", "1/3", "2/3", 0.5]], "relaxed_in": "r²SCAN", "starting_structure": "a calculated one from the Open Quantum Materials Database"}, "ground_state": {"method": "r²SCAN", "program": "our DFT code", "energy_above_hull_meV_per_atom": 37, "magnetic_order": "none"}, "run_times": {"this_property": ["Our DFT code, r²SCAN single point with Bader charges (8 atoms, 784 k-points): 23 s on 4 vCPUs (AMD EPYC)."]}}